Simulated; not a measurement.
{"formula": "Ca2MnSbO6", "space_group": "P2_1/m", "property": "altermagnetism and spin splitting", "method": {"name": "r²SCAN+U (U = 1.7 eV on Mn)", "program": "dft", "known_error": "Its classing of a given order agreed with a second analysis for all 137 antiferromagnets in our tests, so it is as sure as the calculated order and structure."}, "notes": ["The values leave out spin–orbit coupling.", "The remaining notes are on the crystal's structure and ground state.", "A real form can lie above another if it is made at high pressure or temperature. DFT can also misrank two forms, as r²SCAN puts rutile above anatase, and hcp Co above bcc.", "In our tests on oxides, the gap in r²SCAN with a U missed measured ones by 0.5 eV on average, and was about as often too wide as too narrow.", "r²SCAN+U can choose the wrong magnetic order, or give one to a crystal that really has none."], "values": {"is_altermagnet": false, "largest_spin_moment_within_a_sphere_μB": 3.4, "best_other_order_less_best_altermagnet_meV_per_magnetic_atom": -6.7}, "structure": {"cell": {"a": 5.525, "b": 7.615, "c": 5.613, "beta": 93.94}, "sites": [["Ca", "2e", 0.0206, 0.25, 0.56], ["Ca", "2e", 0.5078, 0.25, 0.0389], ["Mn", "2a", 0, 0, 0], ["Sb", "2d", 0.5, 0, 0.5], ["O", "2e", 0.6018, 0.25, 0.4626], ["O", "2e", 0.9193, 0.25, 0.9653], ["O", "4f", 0.198, 0.0474, 0.2965], ["O", "4f", 0.3199, 0.0497, 0.7787]], "relaxed_in": "r²SCAN+U (U = 1.7 eV on Mn)", "starting_structure": "a calculated one from the Materials Project"}, "ground_state": {"method": "r²SCAN+U", "program": "dft", "energy_above_hull_meV_per_atom": 14, "magnetic_order": "antiferromagnetic"}, "notes_on_the_results": {"notes": ["In the calculated order, spins are parallel out to 3.81 Å, and opposed in all of the Mn–Mn pairs at 5.52 Å and in none at 5.61 Å. The real crystal's pattern can be another.", "It isn't an altermagnet, since a translation takes one spin's atoms to the other's, which makes the two spins' bands the same at every k-point. Of the orders that were searched, the best altermagnet lies 6.7 meV per Mn higher. That compares the best order of each sort on the structure and k-points of the search's rougher runs, and so leaves out what each gains by relaxing.", "The remaining notes are on the crystal's structure and ground state.", "Another structure of this formula, one from the Materials Project in space group P-1, lies 13 meV per atom below the crystal."]}}